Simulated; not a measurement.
{"material": "amorphous SiO₂/largely crystalline HfO₂ with an oxide layer of 50% P and 50% V, at 10.9×10¹⁴ cations/cm²", "family": "thinner and thicker dipole layers between amorphous silica and largely crystalline hafnia", "design": {"dopant": "P", "codopant": "V", "share": 50, "cations": 12}, "added_cations_1e14_per_cm2": {"P": 5.44, "V": 5.44}, "method": "Learned potentials made this structure. NEP89 quenched the two films, and PET-MAD relaxed them, and then, with every mass set to 25 u, melted the middle of the stack at 5000 K, held it at 3200 K for 4.5 ps, cooled it to 1400 K in 9 ps and then to 100 K, and relaxed it. r²SCAN at 500 eV (PAW, Γ point, dipole correction) then relaxed it for up to 12 steps, towards 0.12 eV/Å. Atoms tagged 0 stayed where the potentials put them, and those tagged 2 moved as one body. The undoped stacks' and crystalline oxides' values were calculated beforehand in the DFT code, with the same PAW files. A threshold shift is the vacuum step of a blank, which is the same stack with a layer of HfO₂, less this stack's. In trials with P alone, at eight cations a cell, no chain of bonds joined the silica to the hafnia in 3 of 16 cells. The shift of such a cell is that of two separate faces with the oxide between them, and not of a bonded gate stack. The blank's layer has as many cations as this one. What HSE06 adds to the blank is taken from a blank with eight. No cell was tested for whether bonds still join the silica to the hafnia.", "check_against_measurements": "At this dose the method failed its check. With La, Al and Y, mean shifts from the blank were 0.37 V off, where predicting no shift gives 0.29, though the three came out in the measured order. From the stack with no layer, which wasn't the check's zero, they were 0.20 V off. The measured values were interpolated or scaled from other doses, and the other elements and quantities are unchecked at this one. No measured shift was compared for P. No measured shift was compared for V.", "limits": "There is no silicon channel, gate metal or fixed charge, and the layer was put at the interface by hand. The potentials have no explicit long-range electrostatics. PET-MAD's energies favour large dipoles more than r²SCAN's do, so it probably exaggerates differences between layers. The slab's free faces can set its gap. The melt's height is fixed by an assumed volume for each oxide, which the added thickness mostly repeats.", "note": "This is one small glass. Its step scatters from glass to glass by 0.6 to 1.2 V, depending on the layer, so only the mean of many is a prediction. A state's shares are as the DFT code divides it among the atoms, and another division would give other shares.", "zero_of_the_shifts": "The blank only adds HfO₂ to HfO₂, which should shift nothing, yet its vacuum step lies 0.41 ± 0.05 V from that of the stack with no layer, for an unknown cause. So the zero of these shifts is unsure by about that much, and those from the blank were mostly more negative than the measured ones.", "left_out_of_the_mean_because": "the gap was under 0.2 eV", "r2SCAN": {"vacuum_step_hafnia_less_silica_eV": -3.39, "slab_gap_eV": 0.068, "highest_filled_state_shares": {"Si": 0.05, "O": 0.95, "Hf": 0.0, "P": 0.0, "V": 0.0}, "lowest_empty_state_shares": {"Si": 0.0, "O": 0.23, "Hf": 0.03, "P": 0.0, "V": 0.74}, "threshold_shift_V": 2.685, "largest_force_left_eV_per_angstrom": 0.119, "dopants": {"P": {"effective_coordination_number": 3.91, "oxygen_bond_angstrom": 1.535, "share_of_its_oxygens_on_Si": 0.23, "share_of_its_oxygens_on_Hf": 0.32}, "V": {"effective_coordination_number": 3.89, "oxygen_bond_angstrom": 1.738, "share_of_its_oxygens_on_Si": 0.0, "share_of_its_oxygens_on_Hf": 0.52}}, "Si_O_Si_bridges": 46, "oxygens_on_one_Si": 5, "O_O_bonds": 0}, "structure_from_the_learned_potentials": {"cell_angstrom": [10.5, 10.5, 32.0], "elements": "Si Si O O Si O Si O O O O O Si O O O Si O O O O Si O O Si O O O O O Si O O O O O O Si O O Si O O O Si O O O O O O Si O Si O O O Si O Si Si O Si Si Si Si Si O Si O Si O O O O Hf O Hf O O Hf O O Hf Hf Hf O Hf Hf O Hf O O O O O O O O Hf Hf O O O Hf Hf O Hf O O O O O Hf O O Hf Hf O O O Hf O O O O O Hf O O O Hf Hf O O O O Hf Hf Hf O O O O P V P V O O O O V P O O O O O O O O O O O O O O O O O O O V P O O O P O O V O V O P", "tags": "111011001010100101001111001110011000111011100111001000000111101000000110222122221111121121111222212122212212221121122211112111211122212211212121111111111111111111111111111111111111111111", "positions_angstrom": [[9.984, 7.096, 11.595], [9.731, 4.137, 11.335], [9.602, 7.469, 10.063], [8.092, 8.083, 7.774], [0.16, 2.635, 9.11], [8.875, 7.774, 12.548], [3.524, 4.917, 7.799], [3.116, 3.634, 6.855], [2.477, 9.507, 12.783], [4.098, 6.416, 5.308], [4.159, 3.141, 11.508], [0.769, 2.7, 5.878], [1.868, 0.389, 13.354], [2.774, 8.664, 6.278], [2.64, 6.227, 7.44], [7.346, 1.477, 9.923], [5.498, 5.743, 5.94], [0.218, 3.957, 10.053], [1.29, 6.825, 5.352], [4.812, 10.078, 5.872], [5.687, 10.135, 10.036], [4.402, 4.401, 10.581], [10.086, 5.546, 12.008], [3.424, 0.766, 10.701], [6.309, 0.128, 6.066], [5.06, 5.32, 7.446], [6.504, 7.091, 13.433], [2.409, 4.697, 13.325], [3.364, 4.579, 9.365], [6.863, 2.955, 7.509], [2.055, 2.389, 6.835], [4.961, 1.878, 8.899], [1.597, 10.495, 15.009], [10.346, 6.828, 7.693], [1.585, 2.335, 8.393], [8.13, 5.674, 8.787], [3.062, 1.451, 13.165], [6.799, 0.316, 11.174], [5.672, 1.117, 12.144], [6.619, 6.899, 5.884], [9.77, 1.327, 11.714], [10.239, 1.423, 10.122], [7.056, 6.706, 10.961], [3.594, 10.123, 8.307], [2.75, 7.057, 6.047], [8.363, 0.584, 11.905], [5.862, 4.611, 9.955], [6.802, 9.252, 11.918], [6.418, 1.572, 5.307], [9.166, 7.465, 5.452], [0.449, 0.625, 12.64], [3.431, 10.082, 6.7], [10.021, 4.987, 5.941], [7.791, 7.989, 6.166], [2.642, 0.963, 6.337], [6.151, 4.342, 5.332], [6.517, 0.387, 7.651], [1.911, 8.06, 13.082], [0.96, 7.647, 11.892], [4.412, 0.423, 9.454], [4.136, 1.58, 11.923], [9.66, 3.036, 7.862], [7.285, 5.317, 10.138], [9.029, 7.041, 8.613], [10.364, 6.546, 6.082], [6.956, 3.012, 5.876], [6.589, 1.735, 8.536], [8.534, 3.008, 5.48], [9.867, 3.431, 6.287], [8.194, 4.236, 10.874], [7.302, 7.793, 12.141], [7.341, 9.453, 5.613], [6.008, 7.436, 26.687], [8.4, 9.185, 24.68], [3.2, 0.435, 26.635], [7.098, 1.124, 16.149], [5.679, 2.186, 24.876], [9.817, 0.432, 25.165], [6.007, 0.436, 26.688], [3.15, 9.187, 24.678], [0.253, 7.428, 21.29], [9.507, 3.957, 23.052], [1.827, 4.002, 22.771], [3.063, 2.194, 22.496], [0.428, 3.912, 21.35], [7.151, 9.185, 26.265], [1.804, 0.293, 22.618], [8.203, 2.156, 22.576], [4.566, 7.436, 25.161], [0.158, 7.652, 19.143], [2.953, 9.124, 22.528], [4.455, 6.094, 21.203], [7.023, 0.459, 22.67], [5.679, 5.685, 24.875], [3.15, 2.187, 24.678], [0.758, 0.432, 26.691], [3.15, 5.689, 24.678], [3.183, 8.688, 15.888], [8.448, 3.937, 26.639], [8.216, 5.626, 22.551], [1.903, 5.683, 26.266], [6.007, 3.937, 26.689], [0.428, 9.184, 24.878], [4.462, 8.947, 21.207], [7.152, 5.685, 26.266], [1.903, 2.183, 26.265], [9.65, 5.637, 21.128], [7.152, 2.185, 26.266], [0.758, 3.934, 26.693], [3.198, 3.935, 26.634], [6.808, 8.889, 21.085], [4.31, 7.459, 23.11], [8.4, 2.187, 24.681], [5.419, 4.248, 21.117], [9.674, 2.25, 21.22], [3.2, 7.436, 26.637], [9.815, 7.433, 25.166], [4.566, 3.937, 25.161], [4.291, 0.377, 22.946], [1.709, 7.486, 22.766], [7.039, 3.83, 22.351], [2.962, 5.777, 22.577], [0.428, 5.684, 24.879], [5.768, 2.4, 15.275], [1.139, 8.099, 14.555], [9.434, 7.411, 22.97], [0.427, 2.184, 24.881], [5.528, 0.262, 21.232], [4.314, 4.078, 22.935], [4.711, 2.23, 21.253], [0.759, 7.433, 26.69], [1.904, 9.182, 26.265], [9.815, 3.933, 25.166], [6.852, 5.319, 15.246], [8.449, 7.436, 26.64], [8.449, 0.434, 26.638], [6.771, 6.079, 21.09], [8.227, 9.224, 22.582], [4.567, 0.437, 25.163], [0.326, 0.526, 21.248], [5.678, 9.186, 24.875], [9.553, 0.449, 23.008], [8.4, 5.688, 24.681], [1.706, 5.816, 20.876], [7.321, 2.414, 19.173], [6.934, 3.502, 14.628], [5.914, 6.329, 14.604], [5.772, 7.486, 21.739], [4.866, 0.354, 19.283], [2.475, 4.562, 17.37], [4.817, 9.632, 14.079], [0.949, 4.092, 19.31], [2.317, 5.075, 19.114], [1.732, 9.059, 15.652], [4.639, 0.152, 16.805], [3.621, 4.283, 19.748], [6.868, 7.463, 23.081], [8.243, 2.484, 15.17], [3.203, 1.786, 18.056], [4.171, 5.645, 11.658], [2.566, 6.991, 18.654], [10.462, 0.626, 19.153], [7.261, 1.47, 20.387], [2.793, 9.856, 18.374], [0.945, 8.864, 16.941], [8.922, 0.659, 17.139], [4.722, 5.422, 14.104], [1.672, 2.173, 21.033], [1.699, 8.958, 20.572], [6.739, 3.758, 19.545], [6.619, 1.858, 17.956], [3.219, 7.131, 13.28], [5.41, 7.337, 15.626], [2.106, 2.856, 17.091], [3.887, 0.372, 18.133], [6.71, 9.719, 15.745], [9.686, 9.226, 21.187], [2.443, 2.638, 15.597], [9.817, 1.451, 18.061], [8.852, 2.588, 18.734], [6.818, 3.574, 13.063], [1.605, 8.371, 18.748], [9.822, 2.858, 12.294], [5.05, 9.187, 15.544], [0.363, 2.261, 17.282], [3.5, 5.612, 13.06]]}, "structure_after_r2SCAN": {"cell_angstrom": [10.5, 10.5, 32.0], "elements": "Si Si O O Si O Si O O O O O Si O O O Si O O O O Si O O Si O O O O O Si O O O O O O Si O O Si O O O Si O O O O O O Si O Si O O O Si O Si Si O Si Si Si Si Si O Si O Si O O O O Hf O Hf O O Hf O O Hf Hf Hf O Hf Hf O Hf O O O O O O O O Hf Hf O O O Hf Hf O Hf O O O O O Hf O O Hf Hf O O O Hf O O O O O Hf O O O Hf Hf O O O O Hf Hf Hf O O O O P V P V O O O O V P O O O O O O O O O O O O O O O O O O O V P O O O P O O V O V O P", "tags": "111011001010100101001111001110011000111011100111001000000111101000000110222122221111121121111222212122212212221121122211112111211122212211212121111111111111111111111111111111111111111111", "positions_angstrom": [[9.93, 7.212, 11.621], [9.893, 4.406, 11.326], [9.547, 7.53, 10.077], [8.092, 8.083, 7.774], [0.171, 2.706, 9.1], [8.623, 7.425, 12.544], [3.524, 4.917, 7.799], [3.116, 3.634, 6.855], [2.49, 9.716, 12.91], [4.098, 6.416, 5.308], [4.149, 3.212, 11.477], [0.769, 2.7, 5.878], [1.909, 0.654, 13.37], [2.774, 8.664, 6.278], [2.64, 6.227, 7.44], [7.392, 1.535, 9.905], [5.498, 5.743, 5.94], [0.196, 4.09, 9.957], [1.29, 6.825, 5.352], [4.812, 10.078, 5.872], [5.701, 10.209, 10.089], [4.446, 4.471, 10.588], [10.565, 5.757, 11.908], [3.439, 0.8, 10.732], [6.309, 0.128, 6.066], [5.06, 5.32, 7.446], [6.132, 7.391, 13.206], [2.406, 4.712, 13.29], [3.406, 4.648, 9.382], [6.863, 2.955, 7.509], [2.055, 2.389, 6.835], [4.966, 1.885, 8.911], [1.649, 10.874, 15.045], [10.346, 6.828, 7.693], [1.585, 2.335, 8.393], [8.13, 5.674, 8.787], [3.156, 1.635, 13.193], [6.866, 0.468, 11.177], [5.712, 1.225, 12.144], [6.619, 6.899, 5.884], [9.797, 1.572, 11.767], [10.267, 1.561, 10.184], [6.796, 6.93, 10.722], [3.594, 10.123, 8.307], [2.75, 7.057, 6.047], [8.37, 0.908, 11.998], [5.953, 4.571, 10.047], [7.08, 9.416, 11.829], [6.418, 1.572, 5.307], [9.166, 7.465, 5.452], [0.484, 0.89, 12.702], [3.431, 10.082, 6.7], [10.021, 4.987, 5.941], [7.791, 7.989, 6.166], [2.642, 0.963, 6.337], [6.151, 4.342, 5.332], [6.517, 0.387, 7.651], [1.752, 8.338, 13.155], [0.565, 8.23, 12.126], [4.408, 0.434, 9.463], [4.177, 1.669, 11.9], [9.66, 3.036, 7.862], [7.272, 5.47, 10.152], [9.029, 7.041, 8.613], [10.364, 6.546, 6.082], [6.956, 3.012, 5.876], [6.589, 1.735, 8.536], [8.534, 3.008, 5.48], [9.867, 3.431, 6.287], [8.329, 4.792, 11.152], [7.17, 7.87, 11.98], [7.341, 9.453, 5.613], [5.868, 8.437, 26.773], [8.26, 10.186, 24.765], [3.06, 1.436, 26.72], [6.854, 1.665, 16.317], [5.539, 3.187, 24.962], [9.677, 1.433, 25.251], [5.868, 1.437, 26.773], [3.011, 10.188, 24.763], [0.157, 8.363, 21.389], [9.374, 4.96, 23.151], [1.702, 4.954, 22.925], [2.946, 3.182, 22.568], [0.31, 4.94, 21.473], [7.012, 10.186, 26.35], [1.693, 1.239, 22.606], [8.053, 3.164, 22.666], [4.426, 8.437, 25.246], [0.034, 8.53, 19.247], [2.831, 10.082, 22.594], [4.311, 7.085, 21.272], [6.911, 1.456, 22.764], [5.539, 6.686, 24.961], [3.01, 3.188, 24.764], [0.618, 1.433, 26.776], [3.01, 6.69, 24.764], [3.263, 9.174, 16.042], [8.308, 4.938, 26.725], [8.066, 6.619, 22.633], [1.764, 6.684, 26.351], [5.868, 4.938, 26.774], [0.289, 10.185, 24.963], [4.386, 9.909, 21.308], [7.013, 6.686, 26.351], [1.763, 3.184, 26.351], [9.475, 6.622, 21.218], [7.013, 3.186, 26.351], [0.618, 4.935, 26.779], [3.059, 4.936, 26.719], [6.729, 9.873, 21.194], [4.207, 8.437, 23.19], [8.26, 3.188, 24.766], [5.286, 5.236, 21.157], [9.504, 3.275, 21.294], [3.06, 8.437, 26.722], [9.676, 8.434, 25.251], [4.427, 4.938, 25.247], [4.161, 1.356, 23.035], [1.593, 8.468, 22.907], [6.901, 4.822, 22.426], [2.817, 6.734, 22.657], [0.288, 6.685, 24.964], [5.556, 2.869, 15.317], [1.238, 8.407, 14.754], [9.304, 8.4, 23.06], [0.288, 3.185, 24.966], [5.427, 1.242, 21.32], [4.193, 5.06, 22.998], [4.607, 3.196, 21.35], [0.62, 8.434, 26.776], [1.765, 10.183, 26.35], [9.676, 4.934, 25.252], [6.79, 5.684, 15.025], [8.309, 8.437, 26.726], [8.309, 1.435, 26.724], [6.633, 7.062, 21.184], [8.135, 10.216, 22.654], [4.428, 1.438, 25.248], [0.154, 1.588, 21.338], [5.538, 10.187, 24.96], [9.426, 1.471, 23.099], [8.26, 6.689, 24.766], [1.519, 6.713, 21.068], [7.155, 3.335, 19.2], [6.752, 3.841, 14.529], [5.769, 6.678, 14.489], [5.626, 8.466, 21.844], [4.723, 1.272, 19.388], [2.401, 5.107, 17.406], [4.901, 9.969, 14.13], [0.748, 5.063, 19.385], [2.201, 5.815, 19.033], [1.807, 9.487, 15.74], [4.727, 0.747, 16.943], [3.47, 5.155, 19.885], [6.741, 8.447, 23.179], [8.022, 2.821, 15.152], [3.004, 2.347, 17.953], [4.19, 5.721, 11.679], [2.427, 7.626, 18.704], [10.348, 1.579, 19.276], [7.118, 2.4, 20.43], [2.86, 10.433, 18.441], [0.983, 9.43, 17.024], [8.699, 1.398, 17.383], [4.504, 5.792, 14.194], [1.527, 3.198, 21.141], [1.727, 9.667, 20.617], [6.606, 4.688, 19.601], [6.446, 2.781, 17.993], [2.897, 7.218, 13.058], [5.466, 7.721, 15.568], [1.939, 3.437, 17.021], [3.855, 1.036, 18.172], [6.692, 10.203, 15.931], [9.656, 10.219, 21.31], [2.222, 3.225, 15.518], [9.621, 2.3, 18.155], [8.698, 3.485, 18.768], [6.583, 3.764, 12.968], [1.546, 9.092, 18.854], [9.905, 3.125, 12.286], [5.106, 9.559, 15.608], [0.16, 3.039, 17.289], [3.38, 5.741, 12.999]]}, "run_times": ["melt and quench of 2 cells with the learned potential PET-MAD, 64 runs (186 atoms): 2,482 to 6,458 s each on 4 vCPUs (AMD EPYC, Intel Xeon).", "r²SCAN relaxation, 127 runs (186 atoms): 178 to 1,046 s each on 16 vCPUs (AMD EPYC, Intel Xeon).", "HSE06 single point, 4 runs (186 atoms): 775 to 1,343 s each on 16 vCPUs (AMD EPYC, Intel Xeon)."]}